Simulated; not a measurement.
{"formula": "Ni4O(PO4)2", "space_group": "P-1", "property": "orbital make-up of the electronic states", "method": {"name": "r²SCAN+U (U = 2.4 eV on Ni), with Löwdin's projections of the states", "program": "our DFT code", "known_error": "In our tests on eleven compounds of Cr to Ni, VASP's U, which acts on other orbitals than our DFT code's, gave the d states 1 to 9 points more of the valence edge, in one made the lowest empty state another band's, and moved the d states' centre up by up to 0.4 eV and the anion's p down by up to 0.6 in the five where those were compared, while another choice of orbitals often changes a share by 10 to 60% of itself."}, "notes": ["Our DFT code projects the states on free atoms' orbitals, made orthogonal by Löwdin's method, and our own script averages over energy, so counts and shares are approximate.", "A shell's centre is the mean energy of the middle 80% of its filled states, over all its element's atoms, and its marks are the means around their 10% and 90% points. Its count includes its share of the bonds, so a formally empty shell has one too.", "What a shell has below the lowest energy that is counted, as in the 2s bands of N, O and F, is left out, so its count can be short.", "Energies are from the valence-band top, and states are counted down to −12 eV. A shell may have gaps between its marks, so its centre is a mean and needn't be a level. Weight in a distant band can pull a mark far out, and the centre too.", "The U lowers the filled states of the shell that it acts on and raises the empty ones, so these figures depend on its size.", "The shares of the highest filled and the lowest empty state are means over any states that are degenerate with them. Those within 0.3 eV can differ, since a flatter band nearby can outweigh that state.", "The rest of the states lies in shells that aren't named, such as most elements' outer s, or in no orbital, as between the atoms. Most metals' empty p shells aren't projected on, so their neighbours' counts and shares take in part of that weight.", "The remaining notes are on the crystal's structure and ground state.", "In our tests on oxides of divalent Mn or Ni, the gap in r²SCAN with a U was mostly too narrow, by up to 1.8 eV.", "r²SCAN+U can choose the wrong magnetic order, or give one to a crystal that really has none."], "caution": "The crystal's structure or ground state is in some doubt; see the notes after the results.", "values": {"filled_shells": {"Ni 3d": {"electrons_per_atom": 8.2, "centre_eV": -2.84, "lower_mark_eV": -5.5, "upper_mark_eV": -1.0}, "P 3p": {"electrons_per_atom": 1.0, "centre_eV": -6.01, "lower_mark_eV": -7.2, "upper_mark_eV": -2.6}, "O 2p": {"electrons_per_atom": 5.1, "centre_eV": -3.64, "lower_mark_eV": -7.3, "upper_mark_eV": -0.9}}, "shares_within_0.3_eV_of_the_valence_band_top_percent": {"O 2p": 66, "Ni 3d": 30, "the rest": 3}, "shares_within_0.3_eV_of_the_conduction_band_bottom_percent": {"Ni 3d": 84, "O 2p": 7, "P 3p": 1, "the rest": 8}, "shares_of_the_highest_filled_state_percent": {"O 2p": 68, "Ni 3d": 29, "the rest": 3}, "shares_of_the_lowest_empty_state_percent": {"Ni 3d": 86, "O 2p": 5, "P 3p": 1, "the rest": 8}}, "structure": {"cell": {"a": 5.963, "b": 7.556, "c": 8.315, "alpha": 99.71, "beta": 110, "gamma": 104.51}, "sites": [["Ni", "2i", 0.0515, 0.3448, 0.2155], ["Ni", "2i", 0.1467, 0.8911, 0.5841], ["Ni", "2i", 0.4253, 0.8813, 0.0998], ["Ni", "2i", 0.4254, 0.6466, 0.7772], ["P", "2i", 0.1086, 0.273, 0.8403], ["P", "2i", 0.4729, 0.2857, 0.5643], ["O", "2i", -0.0026, 0.1058, 0.6723], ["O", "2i", 0.0556, 0.7504, 0.0499], ["O", "2i", 0.1278, 0.4631, 0.7906], ["O", "2i", 0.2922, 0.8587, 0.8346], ["O", "2i", 0.2054, 0.2837, 0.4492], ["O", "2i", 0.374, 0.2773, 0.9585], ["O", "2i", 0.3663, 0.7171, 0.5463], ["O", "2i", 0.3954, 0.53, 0.2774], ["O", "2i", 0.4569, 0.1157, 0.6432]], "relaxed_in": "r²SCAN+U (U = 2.4 eV on Ni)", "starting_structure": "a calculated one from the Materials Project"}, "ground_state": {"method": "r²SCAN+U", "program": "our DFT code", "energy_above_hull_meV_per_atom": 41, "magnetic_order": "antiferromagnetic"}, "notes_on_the_results": {"notes": ["The remaining notes are on the crystal's structure and ground state.", "The crystal's relaxation moved far from the starting structure."]}, "run_times": {"this_property": ["Our DFT code, r²SCAN+U single point with density of states (60 atoms, 48 k-points, 384-point k-mesh for the density of states, spin-polarised): 20 min on 16 vCPUs (Intel Xeon)."]}}